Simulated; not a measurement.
{"formula": "Cs2SnW3O12", "space_group": "C2", "property": "electric field gradients and quadrupole couplings", "method": {"name": "r²SCAN", "program": "dft", "known_error": "In our tests on 74 crystals, 83 quadrupole couplings of various elements lay typically 10% from the measured ones, and within 25% four times in five, though small ones can be far off."}, "notes": ["The gradients are for atoms at rest. Vzz is the tensor's principal value of largest size. A coupling is the size of eQVzz/h, for the isotope's tabulated quadrupole moment Q (Stone, IAEA, INDC(NDS)-0833, 2021). A site's number counts its element's sites in the structure's order.", "Spin–orbit coupling is left out, which can move the gradients at and beside Sn and W. In our tests it moved some heavy elements' by next to nothing, and Bi's in Bi₂Se₃ by over half.", "We haven't compared a gradient at W1 and W2 with measurement, so the known error doesn't cover it.", "The remaining notes are on the crystal's structure and ground state.", "In a wide-gap oxide of Ti, V, Nb, Ta, Mo or W, the gap in r²SCAN is typically 0 to 15% below the measured edge of absorption, by our tests."], "caution": "Some of these results are doubtful; see the notes after them.", "structure": {"cell": {"a": 12.555, "b": 7.444, "c": 7.297, "beta": 124.13}, "sites": [["Cs", "4c", 0.1284, 0, 0.3763], ["Sn", "2a", 0, 0.5286, 0], ["W", "2b", 0, 0.4844, 0.5], ["W", "4c", 0.2472, 0.7406, 0.9793], ["O", "4c", 0.0649, 0.5272, 0.3275], ["O", "4c", 0.1227, 0.3275, 0.6896], ["O", "4c", 0.1278, 0.6959, 0.6902], ["O", "4c", 0.1299, 0.3316, 0.0629], ["O", "4c", 0.1326, 0.7226, 0.0663], ["O", "4c", 0.1896, 0.0164, 0.9412]], "relaxed_in": "r²SCAN", "starting_structure": "a guess, made by putting other elements into another crystal's structure, and relaxing or resizing it with learned potentials"}, "values": {"sites": {"Cs": {"Vzz_1e21_V_per_m2": -2.26, "asymmetry": 0.19, "isotope": "133Cs", "quadrupole_coupling_size_MHz": 0.187, "highest_NQR_line_MHz": 0.04}, "Sn": {"Vzz_1e21_V_per_m2": -2.0, "asymmetry": 0.19}, "W1": {"Vzz_1e21_V_per_m2": -34.3, "asymmetry": 0.43}, "W2": {"Vzz_1e21_V_per_m2": -36.9, "asymmetry": 0.1}, "O1": {"Vzz_1e21_V_per_m2": 5.96, "asymmetry": 0.49, "Vzz_axis": "towards a neighbouring Sn", "isotope": "17O", "quadrupole_coupling_size_MHz": 3.69, "highest_NQR_line_MHz": 1.06}, "O2": {"Vzz_1e21_V_per_m2": -2.94, "asymmetry": 0.92, "Vzz_axis": "at 73° to its shortest bond (to W)", "isotope": "17O", "quadrupole_coupling_size_MHz": 1.82, "highest_NQR_line_MHz": 0.489}, "O3": {"Vzz_1e21_V_per_m2": 3.32, "asymmetry": 0.9, "Vzz_axis": "at 38° to its shortest bond (to W)", "isotope": "17O", "quadrupole_coupling_size_MHz": 2.06, "highest_NQR_line_MHz": 0.553}, "O4": {"Vzz_1e21_V_per_m2": 4.24, "asymmetry": 0.44, "Vzz_axis": "at 18° to its shortest bond (to W)", "isotope": "17O", "quadrupole_coupling_size_MHz": 2.62, "highest_NQR_line_MHz": 0.76}, "O5": {"Vzz_1e21_V_per_m2": 6.98, "asymmetry": 0.2, "Vzz_axis": "towards a neighbouring Sn", "isotope": "17O", "quadrupole_coupling_size_MHz": 4.32, "highest_NQR_line_MHz": 1.29}, "O6": {"Vzz_1e21_V_per_m2": 3.58, "asymmetry": 0.75, "Vzz_axis": "at 38° to its shortest bond (to W)", "isotope": "17O", "quadrupole_coupling_size_MHz": 2.21, "highest_NQR_line_MHz": 0.611}}}, "ground_state": {"method": "r²SCAN", "program": "dft", "energy_above_hull_meV_per_atom": 0, "magnetic_order": "none"}, "notes_on_the_results": {"notes": ["By Löwdin's projections, O1's p orbital along the axis of Vzz holds 1.55 electrons, and the two across it 1.70 each on average; O4's p orbital along the axis of Vzz holds 1.58 electrons, and the two across it 1.69 each on average; O5's p orbital along the axis of Vzz holds 1.53 electrons, and the two across it 1.71 each on average. These counts move charge from anions to cations, so they compare only between sites with like neighbours, and to about 0.03 electron. In our tests an imbalance of under 0.2 electron followed the gradient poorly.", "Where the asymmetry is near 1, Vzz's sign and axis say little."]}, "run_times": {"this_property": ["r²SCAN single point with electric field gradients (18 atoms, 5×5×5 k-mesh): 17 s on 16 vCPUs (Intel Xeon).", "r²SCAN single point (18 atoms, 5×5×5 k-mesh): 16 s on 16 vCPUs (AMD EPYC).", "Together these used 8.8 vCPU-minutes."]}}